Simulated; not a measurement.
{"formula": "La5Ru2Ga", "space_group": "I4/mcm", "property": "optical response and colour of a metal", "method": {"name": "r²SCAN", "program": "dft", "known_error": "In our tests on 21 metals, its reflectance near 633 nm missed the measured one by 4 percentage points in the median, but by 19 to 28 in copper, TiN and AuAl₂, and in an earlier test by 38 in VN."}, "notes": ["The spectrum is that of independent particles, without local fields or spin–orbit coupling. The free electrons' damping isn't calculated, but taken as 0.1 eV. The transitions between bands are smeared by 0.1 eV, and their lifetimes, which would smooth peaks and dips, are left out.", "A reflectance is a flat surface's at normal incidence, and the colour is that of its mirror reflection in daylight. They and ε are means over polarisations. The film is free-standing and has that mean ε, and the sunlight is AM1.5G. The sphere is far smaller than the wavelength, and a value for a range is a mean over photon energy.", "r²SCAN misplaces the f levels of La, so the transitions from or to them are unreliable.", "The lowest plasmon is taken as the first energy at which ε₁ rises through zero with an ε₂ under 2, or under 5 if that zero is sharp. The strongest peak of energy loss can lie far higher. Over 8 eV ε₁ often grazes zero, so the plasmon can be many eV wide, and another zero could have counted. Its energy hasn't been tested against measurement."], "structure": {"cell": {"a": 7.901, "c": 14.195}, "sites": [["La", "4c", 0, 0, 0], ["La", "16l", 0.1684, 0.6684, 0.133], ["Ru", "8h", 0.3608, 0.8608, 0], ["Ga", "4a", 0, 0, 0.25]], "relaxed_in": "r²SCAN", "starting_structure": "a calculated one from the Alexandria database"}, "values": {"unscreened_plasma_energy_of_free_electrons_eV": 2.33, "least_unscreened_plasma_energy_over_polarisations_eV": 2.01, "polarisation_of_plasmon_and_onset": "across c", "lowest_plasmon_eV": 11.15, "interband_onset_eV": null, "reflectance_percent": {"450 nm": 59, "550 nm": 62, "633 nm": 64, "650 nm": 64}, "permittivity_at_633_nm": {"ε1": -7.3, "ε2": 28}, "interband_ε2": {"0.5 eV": 56, "0.75 eV": 60, "1 eV": 51, "1.25 eV": 40, "1.5 eV": 34, "2 eV": 26, "3 eV": 14, "5 eV": 6.0}, "plasmonic_quality_−ε1/ε2_at_633_nm": 0.26, "colour_CIELAB": {"L*": 83, "a*": 0, "b*": 3, "C*": 3}, "sunlight_absorbed_by_an_opaque_piece_percent": 37, "daylight_through_a_10_nm_film_percent": 19, "width_of_hyperbolic_range_eV": 0.0, "absorption_of_a_small_sphere_in_water_um2_per_um3": {"400 to 700 nm": 14, "700 to 1350 nm": 3.7}, "mean_interband_ε2_from_800_to_2500_nm": 48}, "ground_state": {"method": "r²SCAN", "program": "dft", "energy_above_hull_meV_per_atom": 40, "magnetic_order": "none"}, "notes_on_the_results": {"notes": ["The free electrons' plasma energy is 2.33 eV (2.5 across c and 2.0 along c). The plasmon is given for light polarised across c, where the crystal conducts best. That polarisation's ε₁ first rises through zero at 0.53 eV, but with an ε₂ of 66 that is too damped to count as a plasmon. The lowest zero that is sharp, or has little loss, is the plasmon at 11.15 eV.", "For light polarised across c, the ε₂ of the transitions between bands is already over 1 at 0.3 eV, the lowest energy that is looked at, so no onset is given. A clear window, in which it stays under 1 just above the plasmon, is looked for only where the plasmon lies under 5 eV.", "The absorption of a small sphere of it in water has no strong, clear peak between 0.5 and 5 eV, but rises to 86 μm² per μm³ by 5 eV. The sphere's plasmon needs ε₁ near −3.5 and a small ε₂.", "From 0.85 eV to 1.77 eV, ε₁ is negative for one polarisation and positive for another. But to count as hyperbolic it has to be larger in size than ε₂ in both, and no such range is 0.05 eV wide. Within that stretch it comes nearest at 1.65 eV, where ε is −5.6 + 34i across c and 6.3 + 36i along c."]}, "run_times": {"this_property": ["r²SCAN single point with independent-particle optics (16 atoms, 147 k-points, 363 bands, k·p interpolation between the k-points): 5.8 min on 4 vCPUs (Intel Xeon)."]}}